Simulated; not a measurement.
{"series": "Core levels after a step on hydroxylated monoclinic ZrO₂(-111), with 4.5 bridging OH per nm²: first a precursor of Zr binds at O–H and loses NMe₂ as HNMe₂; then the grafted group loses NMe₂ as HNMe₂ to another O–H; and in this step H₂O replaces the grafted group's NMe₂ with OH, releasing HNMe₂", "what_changes": "the rest of the precursor", "about": "These values are gathered from the members' own records, and the series may have further members that aren't given here. A pair of members is compared in the methods that have both. The methods disagree on it if two put it in opposite orders, each by more than any stated margin, and it's otherwise too close to tell if one is within that margin. Signs are counted likewise. A percentage is null where the mean size is within the margin. Agreement between methods doesn't show that they're right.", "quantities": [{"quantity": "Zr 3d5/2 binding energy from the clean face's vacuum level, in eV", "methods_and_checks": ["Plane-wave PAW DFT in VASP 6.6.1, as the difference of total energies with and without a core hole, corrected on a surface for the hole's periodic images. Each functional takes the same structure, which r²SCAN+rVV10 in our DFT code relaxed, mostly from a learned potential's proposal. Each element's binding energies are tied to one measured line, so the functionals' agreement on their size shows little, and it's their changes between members that test them. The runs have a frozen core, and on our test molecules r²SCAN's 2p shifts of Al, Si, P and S were on average 6 to 7% larger than all-electron PySCF's, by up to 0.6 eV, and some metals' were off by as large a share or more. A small shift whose initial- and final-state parts nearly cancel can be off by a larger one. A member with unlike atoms of an element gives the sort that its note names. Unless the quantity names an element, that atom can be of another element from one member to the next, as the one that binds comes first. Outside metals each face has its own zero, its vacuum level, so a change of binding energy between faces includes that of their potentials, and spectra wouldn't show it as it stands. Members can differ in their site and coverage, and their own records have the known errors."], "members": [{"member": "Zr(NMe₂)₄", "note": "3d5/2 of Zr in C2H7NOZr, bonded to O and N, and to 3 O of the surface; its sort is unchecked against measurements", "r²SCAN": 185.76, "HSE06": 185.74, "PBEsol": 185.47}, {"member": "ZrCp(NMe₂)₃", "note": "3d5/2 of Zr in C5H6OZr, bonded to O and 5 C, and to 3 O of the surface; its sort is unchecked against measurements", "r²SCAN": 185.85, "HSE06": 185.8, "PBEsol": 185.58}], "agreement": {"margin": 0.1, "all methods": {"on_each_member's_sign": {"agree": 2, "disagree": 0}, "on_each_pair's_order": {"agree": 0, "disagree": 0, "too_close_to_tell": 1}}, "HSE06 against r²SCAN": {"on_each_member's_sign": {"agree": 2, "disagree": 0}, "on_each_pair's_order": {"agree": 0, "disagree": 0, "too_close_to_tell": 1}, "mean_difference": -0.035, "mean_absolute_difference_as_percent_of_the_mean_size": 0.0, "mean_absolute_difference_in_changes_between_members_as_percent_of_their_mean_size": null}, "PBEsol against r²SCAN": {"on_each_member's_sign": {"agree": 2, "disagree": 0}, "on_each_pair's_order": {"agree": 0, "disagree": 0, "too_close_to_tell": 1}, "mean_difference": -0.28, "mean_absolute_difference_as_percent_of_the_mean_size": 0.2, "mean_absolute_difference_in_changes_between_members_as_percent_of_their_mean_size": null}}}, {"quantity": "O 1s binding energy from the clean face's vacuum level, in eV", "methods_and_checks": ["Plane-wave PAW DFT in VASP 6.6.1, as the difference of total energies with and without a core hole, corrected on a surface for the hole's periodic images. Each functional takes the same structure, which r²SCAN+rVV10 in our DFT code relaxed, mostly from a learned potential's proposal. Each element's binding energies are tied to one measured line, so the functionals' agreement on their size shows little, and it's their changes between members that test them. The runs have a frozen core, and on our test molecules r²SCAN's 2p shifts of Al, Si, P and S were on average 6 to 7% larger than all-electron PySCF's, by up to 0.6 eV, and some metals' were off by as large a share or more. A small shift whose initial- and final-state parts nearly cancel can be off by a larger one. A member with unlike atoms of an element gives the sort that its note names. Unless the quantity names an element, that atom can be of another element from one member to the next, as the one that binds comes first. Outside metals each face has its own zero, its vacuum level, so a change of binding energy between faces includes that of their potentials, and spectra wouldn't show it as it stands. Members can differ in their site and coverage, and their own records have the known errors."], "members": [{"member": "Zr(NMe₂)₄", "note": "1s of O in C2H7NOZr, bonded to H and Zr; its sort is unchecked against measurements", "r²SCAN": 536.09, "HSE06": 536.05, "PBEsol": 536.15}, {"member": "ZrCp(NMe₂)₃", "note": "1s of O in C5H6OZr, bonded to H and Zr, and to Zr of the surface; its sort is unchecked against measurements", "r²SCAN": 535.82, "HSE06": 535.82, "PBEsol": 535.87}], "agreement": {"margin": 0.1, "all methods": {"on_each_member's_sign": {"agree": 2, "disagree": 0}, "on_each_pair's_order": {"agree": 1, "disagree": 0}}, "HSE06 against r²SCAN": {"on_each_member's_sign": {"agree": 2, "disagree": 0}, "on_each_pair's_order": {"agree": 1, "disagree": 0}, "mean_difference": -0.02, "mean_absolute_difference_as_percent_of_the_mean_size": 0.0, "mean_absolute_difference_in_changes_between_members_as_percent_of_their_mean_size": 14.8}, "PBEsol against r²SCAN": {"on_each_member's_sign": {"agree": 2, "disagree": 0}, "on_each_pair's_order": {"agree": 1, "disagree": 0}, "mean_difference": 0.055, "mean_absolute_difference_as_percent_of_the_mean_size": 0.0, "mean_absolute_difference_in_changes_between_members_as_percent_of_their_mean_size": 3.7}}}, {"quantity": "C 1s binding energy from the clean face's vacuum level, in eV", "methods_and_checks": ["Plane-wave PAW DFT in VASP 6.6.1, as the difference of total energies with and without a core hole, corrected on a surface for the hole's periodic images. Each functional takes the same structure, which r²SCAN+rVV10 in our DFT code relaxed, mostly from a learned potential's proposal. Each element's binding energies are tied to one measured line, so the functionals' agreement on their size shows little, and it's their changes between members that test them. The runs have a frozen core, and on our test molecules r²SCAN's 2p shifts of Al, Si, P and S were on average 6 to 7% larger than all-electron PySCF's, by up to 0.6 eV, and some metals' were off by as large a share or more. A small shift whose initial- and final-state parts nearly cancel can be off by a larger one. A member with unlike atoms of an element gives the sort that its note names. Unless the quantity names an element, that atom can be of another element from one member to the next, as the one that binds comes first. Outside metals each face has its own zero, its vacuum level, so a change of binding energy between faces includes that of their potentials, and spectra wouldn't show it as it stands. Members can differ in their site and coverage, and their own records have the known errors."], "members": [{"member": "Zr(NMe₂)₄", "note": "1s of C in C2H7NOZr, bonded to 3 H and N; its sort is unchecked against measurements", "r²SCAN": 289.71, "HSE06": 289.72, "PBEsol": 289.69}, {"member": "ZrCp(NMe₂)₃", "note": "1s of C in C5H6OZr, bonded to H, 2 C and Zr; its sort is unchecked against measurements", "r²SCAN": 289.25, "HSE06": 289.37, "PBEsol": 289.32}], "agreement": {"margin": 0.1, "all methods": {"on_each_member's_sign": {"agree": 2, "disagree": 0}, "on_each_pair's_order": {"agree": 1, "disagree": 0}}, "HSE06 against r²SCAN": {"on_each_member's_sign": {"agree": 2, "disagree": 0}, "on_each_pair's_order": {"agree": 1, "disagree": 0}, "mean_difference": 0.065, "mean_absolute_difference_as_percent_of_the_mean_size": 0.0, "mean_absolute_difference_in_changes_between_members_as_percent_of_their_mean_size": 23.9}, "PBEsol against r²SCAN": {"on_each_member's_sign": {"agree": 2, "disagree": 0}, "on_each_pair's_order": {"agree": 1, "disagree": 0}, "mean_difference": 0.025, "mean_absolute_difference_as_percent_of_the_mean_size": 0.0, "mean_absolute_difference_in_changes_between_members_as_percent_of_their_mean_size": 19.6}}}, {"quantity": "shift from the substrate's own line, of a surface atom that the species has changed, in eV", "methods_and_checks": ["Plane-wave PAW DFT in VASP 6.6.1, as the difference of total energies with and without a core hole, corrected on a surface for the hole's periodic images. Each functional takes the same structure, which r²SCAN+rVV10 in our DFT code relaxed, mostly from a learned potential's proposal. Each element's binding energies are tied to one measured line, so the functionals' agreement on their size shows little, and it's their changes between members that test them. The runs have a frozen core, and on our test molecules r²SCAN's 2p shifts of Al, Si, P and S were on average 6 to 7% larger than all-electron PySCF's, by up to 0.6 eV, and some metals' were off by as large a share or more. A small shift whose initial- and final-state parts nearly cancel can be off by a larger one. A member with unlike atoms of an element gives the sort that its note names. Unless the quantity names an element, that atom can be of another element from one member to the next, as the one that binds comes first. Outside metals each face has its own zero, its vacuum level, so a change of binding energy between faces includes that of their potentials, and spectra wouldn't show it as it stands. Members can differ in their site and coverage, and their own records have the known errors."], "members": [{"member": "Zr(NMe₂)₄", "note": "1s of surface O bonded to Zr, and to Zr of the species; its sort is unchecked against measurements", "r²SCAN": -0.84, "HSE06": -0.88, "PBEsol": -0.82}, {"member": "ZrCp(NMe₂)₃", "note": "3d5/2 of surface Zr bonded to 6 O, and to O of the species; its sort is unchecked against measurements", "r²SCAN": 0.05, "HSE06": 0.05, "PBEsol": 0.04}], "agreement": {"margin": 0.1, "all methods": {"on_each_member's_sign": {"agree": 1, "disagree": 0, "too_close_to_tell": 1}, "on_each_pair's_order": {"agree": 1, "disagree": 0}}, "HSE06 against r²SCAN": {"on_each_member's_sign": {"agree": 1, "disagree": 0, "too_close_to_tell": 1}, "on_each_pair's_order": {"agree": 1, "disagree": 0}, "mean_difference": -0.02, "mean_absolute_difference_as_percent_of_the_mean_size": 4.5, "mean_absolute_difference_in_changes_between_members_as_percent_of_their_mean_size": 4.5}, "PBEsol against r²SCAN": {"on_each_member's_sign": {"agree": 1, "disagree": 0, "too_close_to_tell": 1}, "on_each_pair's_order": {"agree": 1, "disagree": 0}, "mean_difference": 0.005, "mean_absolute_difference_as_percent_of_the_mean_size": 3.4, "mean_absolute_difference_in_changes_between_members_as_percent_of_their_mean_size": 3.4}}}]}